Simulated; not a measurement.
{"layers_of": "NH2", "formula": "H2N", "series": "Only the coverage changes.", "face": "hexagonal MoSi₂(10-11)", "about": "Part of a network of reactions for the thermal atomic layer deposition of MoSi2 on itself. The slab was cut from the crystal at rev-vdW-DF2's lattice (a = 4.612, c = 6.600 Å), and is 6.8 Å thick, with its lowest 45% of atoms held and Si outermost. In rev-vdW-DF2 it had the lowest surface energy, by only 0.7%, of 24 endings of 6 low-index faces that aren't polar, each in its smallest cell, at chemical potentials midway between those of the film's equilibria with its two neighbouring solids. In rev-vdW-DF2's tests of this slab with Cl, CO and an adatom, a finer k-mesh than the energies' moved an energy of adsorption by up to 0.02 eV (1.5%), a wider cell (where the site was the same) by 0.02 eV (1.3%), and more held layers by 0.03 eV (2.0%), where the percentages are of those energies' mean size. The solid MoSi2 of a cycle's reactions is the usual form, against which this one's static energy is +0.028 eV an atom in rev-vdW-DF2. The film is taken to be this form of the crystal, though it may grow in another, or be amorphous.", "method": "Plane-wave PAW DFT in our DFT code. rev-vdW-DF2 made the structures and vibrations, from starts that learned potentials proposed, and r²SCAN+rVV10, optB88-vdW and RPBE are single points on those structures. optB88-vdW is close kin to rev-vdW-DF2, so their agreement shows little. RPBE has no dispersion, so it binds large fragments too weakly, to the slab and to each other. A star marks what is adsorbed. Energies are electronic, with no zero-point energy unless they say so. PET-MAD ran with D3 dispersion. The slab is Mo18Si42, with its lowest 27 atoms held, in a cell of 1.07 nm² by 22.5 Å, with a dipole correction. Its k-mesh is 2×2 shifted for structures and 3×3 for energies, which are extrapolated from a Gaussian smearing of 0.2 eV. Each energy had a search for lower electronic states. rev-vdW-DF2's also tested for a magnet, and the other methods have spin only where it found one. Each layer is the lowest that was found with every copy whole and touching the slab, and with no atom of the slab over about 1.8 Å from its site. It has to repeat with the cell, so an order that doesn't fit is missed. Copies may not come within bonding distance, of about 1.25 single bonds, except by metal, Si or B atoms, or as bare P. Nothing here tests a layer against breaking up, or against a compound of the film.", "known_errors": ["Against 9 binding energies of H, O and small molecules on Ru, Rh and Ir, derived from measurements, the mean absolute error was 0.33 eV (29% of the mean size) in rev-vdW-DF2, 0.49 (43%) in r²SCAN+rVV10, 0.33 (29%) in optB88-vdW and 0.29 (25%) in RPBE. In rev-vdW-DF2, all of them were too strong. RPBE's error is mostly that of NH₃ and two alkanes, which it binds too weakly or not at all. In rev-vdW-DF2, 7 differences between them of over 0.2 eV (0.61 on average) were 25% off, and 100% had the right sign. So rev-vdW-DF2 missed our pass mark (0.2 eV and 25%, with differences under 50% off and 85% right in sign). Trends between faces are barely tested. No measured case had a halogen, a precursor or a large ligand, or was on Mo or a compound.", "Against the 7 densest layers seen in vacuum on Ru and Rh, the mean absolute error was 0.10 of a layer (17% of the mean size) in rev-vdW-DF2, 0.14 (23%) in r²SCAN+rVV10, 0.10 (17%) in optB88-vdW and 0.08 (14%) in RPBE. Ours end where one more molecule binds by under 30 kT, partly at assumed temperatures, and Cl's and Br's were 56% and 31% too dense in rev-vdW-DF2, though slow sticking may limit the measured ones. Against 2 measured falls of binding with coverage on Ru, the mean absolute error was 0.18 eV (41% of the mean size) in rev-vdW-DF2, 0.15 (34%) in r²SCAN+rVV10, 0.18 (40%) in optB88-vdW and 0.07 (16%) in RPBE. So rev-vdW-DF2 met our pass mark (20% in the layers, and 0.2 eV and 50% in the falls). No measured case was of a large ligand, or on Mo or a compound.", "For 42 random fragments and faces, a search twice as long from another seed differed by 0.010 eV a copy on average over 216 counts (4% of their mean change with coverage), and 0.24 at worst, where no atom of the slab had moved by over 0.8 Å. Where one had, it was 0.037 eV a copy on average over 69 counts (11% of their mean change with coverage), and 0.23 at worst.", "In 54 random cases with no spin in the narrower cells, VASP's r²SCAN+rVV10 gave the changes in a copy's mean energy with coverage within 0.011 eV of this program's on average (2.4% of their mean size), and 0.05 eV at worst."], "search": "At each count the learned potential PET-MAD began 64 to 128 relaxations, of ordered and random arrangements and of changes to the lowest. Another learned potential also ranked the lowest, with short anneals. DFT relaxed up to 4 of each count, and a lower one may exist.", "reaction": "NH3(g) → NH2* + 0.5 H2(g)", "how_to_read": "A further copy's energy is the mean for those added since the row before. Structures have z from the clean slab's highest atom. Distances between copies leave out H. Only the last listed copy vibrates, with everything else still, and it needn't be a typical one.", "clean_face_in_rev-vdW-DF2": {"sides_Å": [[10.36, 0.0], [-1.12, 10.3]], "repeats_of_its_smallest_cell": 3, "work_function_eV": 5.07, "highest_atoms_Å": "Si 7.35 4.27 -2.24; Si 4.27 0.84 -2.24; Si 0.07 7.71 -2.24; Mo 5.42 5.99 -2.35; Mo 2.34 2.56 -2.35; Mo 8.50 9.43 -2.35; Mo 9.78 3.63 -1.65; Mo 6.70 0.19 -1.65; Mo 2.50 7.06 -1.65; Mo 5.26 3.06 -1.21; Mo 1.06 9.92 -1.21; Mo 8.34 6.49 -1.21; Si 0.32 1.28 -1.00; Si 6.47 8.15 -1.00; Si 3.40 4.71 -1.00; Si 7.66 2.41 -0.60; Si 3.46 9.27 -0.60; Si 0.38 5.84 -0.60; Si 1.50 3.45 0.00; Si 8.78 0.02 0.00; Si 4.57 6.89 0.00; Si 6.31 5.17 0.00; Si 3.23 1.74 0.00; Si 9.38 8.61 0.00"}, "layers": [{"copies": 1, "per_nm²": 0.9, "each_further_copy_eV": {"rev-vdW-DF2": -1.24, "r²SCAN+rVV10": -1.4, "optB88-vdW": -1.27, "RPBE": -0.72, "range": "0.68 eV, 59% of their mean size (0.16 eV without RPBE)", "signs": "agree"}, "in_rev-vdW-DF2": {"copies_by_their_bonds": {"N to 1 Mo and 1 Si": 1}, "bonds_to_the_slab_Å": {"N–Mo": "2.31", "N–Si": "1.84"}, "mean_bader_charge_e": -0.68, "work_function_eV": 4.57, "largest_move_of_a_slab_atom_Å": 0.53, "the_last_copy's_wavenumbers_cm-1": "213 328 520 560 814 856 1496 3325 3429", "structure_Å": "N 4.36 2.17 0.73; H 4.95 1.39 1.05; H 4.30 2.86 1.47"}}, {"copies": 4, "per_nm²": 3.7, "each_further_copy_eV": {"rev-vdW-DF2": -0.91, "r²SCAN+rVV10": -1.03, "optB88-vdW": -0.94, "RPBE": -0.4, "range": "0.63 eV, 77% of their mean size (0.12 eV without RPBE)", "signs": "agree"}, "mean_of_all_copies_eV": {"rev-vdW-DF2": -0.99, "r²SCAN+rVV10": -1.12, "optB88-vdW": -1.02, "RPBE": -0.48}, "in_rev-vdW-DF2": {"copies_by_their_bonds": {"N to 1 Mo and 1 Si": 3, "N to 1 Si": 1}, "bonds_to_the_slab_Å": {"N–Mo": "2.31 to 2.33", "N–Si": "1.80 to 1.82"}, "to_the_nearest_other_copy_Å": "2.87 to 4.61", "mean_bader_charge_e": -0.71, "work_function_eV": 3.53, "largest_move_of_a_slab_atom_Å": 0.51, "the_last_copy_is_bonded": "N to 1 Mo and 1 Si", "the_last_copy's_wavenumbers_cm-1": "215 330 544 576 777 844 1488 3312 3445", "structure_Å": "N 7.40 5.60 0.74; H 7.34 6.32 1.46; H 7.90 4.76 1.10; N 8.03 2.85 1.26; H 8.97 2.57 1.56; H 7.36 2.50 1.95; N 4.36 2.13 0.73; H 4.95 1.33 1.00; H 4.33 2.81 1.49; N 0.18 8.97 0.73; H 0.15 9.64 1.50; H 0.78 8.18 0.99"}}, {"copies": 6, "per_nm²": 5.6, "mean_of_all_copies_eV": {"rev-vdW-DF2": -0.83, "r²SCAN+rVV10": -0.94, "optB88-vdW": -0.86, "RPBE": -0.35}, "in_rev-vdW-DF2": {"copies_by_their_bonds": {"N to 1 Mo and 1 Si": 3, "N to 2 Si": 2, "N to 1 Si": 1}, "bonds_to_the_slab_Å": {"N–Mo": "2.31 to 2.32", "N–Si": "1.79 to 1.94"}, "to_the_nearest_other_copy_Å": "2.71 to 4.35", "mean_bader_charge_e": -0.76, "work_function_eV": 2.71, "largest_move_of_a_slab_atom_Å": 1.13, "the_last_copy_is_bonded": "N to 1 Mo and 1 Si", "the_last_copy's_wavenumbers_cm-1": "219 352 517 556 693 823 1488 3336 3440", "structure_Å": "N 1.74 2.49 1.33; H 2.16 2.95 2.14; H 0.92 1.94 1.63; N 4.12 8.58 1.14; H 3.57 8.84 1.97; H 5.11 8.84 1.28; N 0.18 8.97 0.75; H 0.14 9.64 1.53; H 0.77 8.18 1.04; N 2.63 6.52 2.09; H 3.12 6.25 2.95; H 1.86 5.87 1.92; N 7.31 5.64 0.73; H 7.43 6.30 1.50; H 7.75 4.75 0.99; N 4.46 2.16 0.75; H 4.46 2.88 1.47; H 5.14 1.42 0.98"}}, {"copies": 8, "per_nm²": 7.5, "mean_of_all_copies_eV": {"rev-vdW-DF2": -0.81, "r²SCAN+rVV10": -0.91, "optB88-vdW": -0.86, "RPBE": -0.33}, "in_rev-vdW-DF2": {"copies_by_their_bonds": {"N to 1 Si": 3, "N to 1 Mo and 1 Si": 3, "N to 2 Si": 2}, "bonds_to_the_slab_Å": {"N–Mo": "2.30 to 2.36", "N–Si": "1.76 to 1.96"}, "to_the_nearest_other_copy_Å": "2.74 to 3.77", "mean_bader_charge_e": -0.77, "work_function_eV": 2.4, "largest_move_of_a_slab_atom_Å": 1.66, "the_last_copy_is_bonded": "N to 1 Mo and 1 Si", "the_last_copy's_wavenumbers_cm-1": "210 322 517 527 702 829 1475 3326 3455", "structure_Å": "N 2.04 6.59 2.09; H 2.38 6.67 3.05; H 1.47 5.75 1.98; N 0.05 9.09 0.76; H 0.51 8.27 1.17; H 0.03 9.84 1.46; N 8.17 2.78 1.20; H 9.13 2.53 1.43; H 7.54 2.53 1.97; N 4.78 6.23 1.32; H 4.60 5.64 2.14; H 5.39 7.00 1.64; N 3.55 8.74 1.29; H 2.79 9.17 1.82; H 4.46 8.97 1.74; N 7.45 5.61 0.71; H 7.54 6.33 1.43; H 7.94 4.74 1.02; N 6.15 9.90 2.14; H 6.81 9.62 2.86; H 5.67 10.75 2.45; N 4.38 2.16 0.75; H 4.35 2.80 1.54; H 5.02 1.38 0.95"}}, {"copies": 10, "per_nm²": 9.4, "mean_of_all_copies_eV": {"rev-vdW-DF2": -0.73, "r²SCAN+rVV10": -0.82, "optB88-vdW": -0.79, "RPBE": -0.24}, "in_rev-vdW-DF2": {"copies_by_their_bonds": {"N to 1 Si": 4, "N to 2 Si": 3, "N to 1 Mo and 1 Si": 3}, "bonds_to_the_slab_Å": {"N–Mo": "2.27 to 2.30", "N–Si": "1.77 to 1.99"}, "to_the_nearest_other_copy_Å": "2.64 to 2.88", "mean_bader_charge_e": -0.78, "work_function_eV": 2.43, "largest_move_of_a_slab_atom_Å": 1.52, "the_last_copy_is_bonded": "N to 1 Mo and 1 Si", "the_last_copy's_wavenumbers_cm-1": "330 378 596 682 855 998 1550 3185 3333", "structure_Å": "N 6.61 -0.58 2.13; H 6.75 -0.21 3.07; H 5.63 -0.79 1.94; N 7.85 1.92 1.31; H 8.77 2.16 1.70; H 7.12 2.36 1.89; N 2.20 0.98 2.21; H 2.89 0.38 2.69; H 1.97 1.76 2.82; N 4.97 6.45 1.22; H 4.72 6.00 2.12; H 5.59 7.24 1.44; N 0.33 6.03 1.40; H 1.01 5.39 1.84; H -0.59 5.79 1.77; N 7.50 5.56 0.70; H 7.59 6.16 1.53; H 8.07 4.71 0.82; N 4.35 2.17 0.71; H 4.99 1.41 0.95; H 4.36 2.85 1.48; N 2.70 7.27 2.28; H 3.13 7.90 2.96; H 1.68 7.23 2.40; N 8.04 9.78 1.25; H 8.71 10.56 1.38; H 7.96 9.32 2.17; N 0.20 8.98 0.68; H 0.64 8.10 0.96; H 0.27 9.65 1.46"}}, {"copies": 12, "per_nm²": 11.2, "mean_of_all_copies_eV": {"rev-vdW-DF2": -0.68, "r²SCAN+rVV10": -0.77, "optB88-vdW": -0.74, "RPBE": -0.18}, "in_rev-vdW-DF2": {"copies_by_their_bonds": {"N to 1 Si": 5, "N to 2 Si": 4, "N to 1 Mo and 1 Si": 3}, "bonds_to_the_slab_Å": {"N–Mo": "2.30 to 2.32", "N–Si": "1.79 to 1.97"}, "to_the_nearest_other_copy_Å": "2.59 to 2.87", "mean_bader_charge_e": -0.78, "work_function_eV": 2.44, "largest_move_of_a_slab_atom_Å": 1.51, "the_last_copy_is_bonded": "N to 1 Mo and 1 Si", "the_last_copy's_wavenumbers_cm-1": "329 369 578 694 918 1024 1557 3141 3258", "structure_Å": "N 6.63 -0.09 2.33; H 7.20 0.06 3.16; H 5.79 0.50 2.45; N 8.13 1.98 1.19; H 9.13 2.17 1.35; H 7.55 2.47 1.89; N 2.17 1.02 2.20; H 2.89 0.55 2.77; H 1.84 1.82 2.73; N 5.19 6.44 0.99; H 5.31 6.60 2.00; H 5.80 7.10 0.46; N 0.22 6.11 1.41; H -0.74 6.34 1.66; H 0.50 5.29 1.95; N 7.64 5.42 0.70; H 7.76 6.01 1.53; H 8.37 4.70 0.71; N 3.46 8.57 1.29; H 2.58 8.86 1.73; H 4.25 8.88 1.89; N 4.36 2.05 0.65; H 5.00 1.24 0.55; H 4.59 2.50 1.54; N 5.86 4.07 2.31; H 6.46 4.57 2.98; H 4.92 4.11 2.72; N 2.96 6.00 2.21; H 2.08 6.39 2.57; H 2.73 5.01 2.02; N 7.91 9.58 1.35; H 8.57 10.22 1.81; H 7.63 8.90 2.08; N 0.17 9.00 0.70; H 0.60 8.11 1.01; H 0.23 9.70 1.46"}}, {"copies": 13, "per_nm²": 12.2, "mean_of_all_copies_eV": {"rev-vdW-DF2": -0.63, "r²SCAN+rVV10": -0.71, "optB88-vdW": -0.69, "RPBE": -0.12}, "in_rev-vdW-DF2": {"copies_by_their_bonds": {"N to 1 Si": 6, "N to 2 Si": 4, "N to 1 Mo and 1 Si": 3}, "bonds_to_the_slab_Å": {"N–Mo": "2.28 to 2.32", "N–Si": "1.78 to 2.01"}, "to_the_nearest_other_copy_Å": "2.67 to 2.82", "mean_bader_charge_e": -0.78, "work_function_eV": 2.1, "largest_move_of_a_slab_atom_Å": 1.53, "the_last_copy_is_bonded": "N to 1 Si", "the_last_copy's_wavenumbers_cm-1": "193 205 264 469 522 748 1502 3362 3466", "structure_Å": "N 0.21 8.98 0.63; H 0.73 8.11 0.76; H 0.38 9.60 1.44; N 3.46 8.53 1.32; H 2.59 8.82 1.79; H 4.27 8.82 1.90; N 8.03 9.76 1.29; H 7.97 9.26 2.19; H 8.70 10.54 1.43; N 5.58 10.06 2.36; H 6.19 10.23 3.17; H 4.74 10.62 2.54; N 5.88 4.08 2.31; H 6.50 4.54 2.99; H 4.95 4.06 2.73; N 2.82 5.88 2.08; H 3.36 5.95 2.94; H 2.55 4.91 1.91; N 7.94 2.01 1.25; H 8.87 2.30 1.63; H 7.21 2.48 1.82; N 0.09 6.03 1.39; H 0.95 6.17 1.94; H -0.57 6.78 1.59; N 7.66 5.42 0.70; H 7.84 6.00 1.52; H 8.39 4.69 0.69; N 5.22 6.46 1.01; H 5.40 6.65 2.00; H 5.82 7.13 0.46; N 4.34 2.08 0.65; H 4.98 1.26 0.56; H 4.57 2.53 1.54; N 0.19 3.28 2.00; H 0.78 3.01 2.79; H -0.10 4.27 2.11; N 2.41 0.82 2.22; H 3.27 0.68 2.76; H 1.75 1.30 2.83"}}, {"copies": 14, "per_nm²": 13.1, "mean_of_all_copies_eV": {"rev-vdW-DF2": -0.53, "r²SCAN+rVV10": -0.6, "optB88-vdW": -0.58, "RPBE": 0.02}, "in_rev-vdW-DF2": {"copies_by_their_bonds": {"N to 1 Si": 8, "N to 1 Mo and 1 Si": 4, "N to 2 Si": 2}, "bonds_to_the_slab_Å": {"N–Mo": "2.25 to 2.42", "N–Si": "1.78 to 1.96"}, "to_the_nearest_other_copy_Å": "2.67 to 2.88", "mean_bader_charge_e": -0.76, "work_function_eV": 2.6, "largest_move_of_a_slab_atom_Å": 1.48, "the_last_copy_is_bonded": "N to 1 Si", "the_last_copy's_wavenumbers_cm-1": "257 305 398 512 716 843 1528 3290 3436", "structure_Å": "N 0.40 6.31 1.18; H 0.17 5.47 1.73; H 1.24 6.76 1.57; N 8.58 -0.25 1.63; H 8.85 -1.19 1.97; H 9.07 0.44 2.21; N 4.19 2.36 0.69; H 4.90 2.09 1.41; H 3.89 3.31 0.96; N 5.48 -0.23 0.21; H 6.06 -0.32 1.05; H 5.06 0.70 0.31; N 8.51 7.49 2.40; H 7.77 6.84 2.64; H 9.11 7.67 3.21; N 2.23 1.09 2.13; H 1.90 0.17 2.41; H 2.88 1.45 2.83; N 5.67 7.78 0.68; H 5.51 8.52 1.37; H 6.28 7.10 1.16; N -0.09 8.89 0.71; H 0.69 8.81 1.39; H -0.68 9.69 0.98; N 3.79 6.04 1.61; H 3.16 5.24 1.52; H 4.57 5.80 2.23; N 2.58 8.64 1.84; H 2.76 9.44 2.46; H 3.03 7.79 2.21; N 8.80 3.23 0.31; H 8.62 4.23 0.55; H 9.42 2.85 1.03; N 6.50 5.13 1.74; H 7.46 4.98 2.08; H 5.92 4.40 2.18; N 1.10 3.65 1.76; H 1.65 4.32 2.30; H 1.23 2.72 2.22; N 6.76 1.98 1.81; H 7.11 2.70 2.45; H 7.12 1.08 2.15"}}, {"copies": 18, "per_nm²": 16.9, "mean_of_all_copies_eV": {"rev-vdW-DF2": -0.14, "r²SCAN+rVV10": -0.2, "optB88-vdW": -0.19, "RPBE": 0.47}, "in_rev-vdW-DF2": {"copies_by_their_bonds": {"N to 1 Si": 10, "N to 1 Mo and 1 Si": 5, "N to 2 Si": 3}, "bonds_to_the_slab_Å": {"N–Mo": "2.19 to 2.33", "N–Si": "1.78 to 2.00"}, "to_the_nearest_other_copy_Å": "2.55 to 2.75", "mean_bader_charge_e": -0.76, "work_function_eV": 2.6, "largest_move_of_a_slab_atom_Å": 1.14, "the_last_copy_is_bonded": "N to 1 Mo and 1 Si", "the_last_copy's_wavenumbers_cm-1": "386 432 576 676 875 1017 1609 3248 3367", "structure_Å": "N 5.20 4.34 2.10; H 5.45 5.08 2.77; H 5.81 3.52 2.32; N 2.47 1.01 2.19; H 2.77 1.71 2.86; H 1.77 0.38 2.60; N 2.82 8.98 1.82; H 2.54 9.91 2.17; H 2.14 8.33 2.22; N 0.49 3.06 1.97; H 0.94 2.21 2.34; H 0.79 3.81 2.59; N 6.49 10.00 2.15; H 6.54 9.06 2.55; H 6.92 10.62 2.84; N 3.46 6.49 1.97; H 3.77 5.63 2.43; H 3.66 7.30 2.56; N 9.80 0.89 0.76; H 9.67 1.71 1.37; H 10.45 0.26 1.27; N 7.24 5.54 0.67; H 7.76 4.90 1.28; H 7.14 6.31 1.35; N -0.35 8.90 1.53; H 0.02 8.31 2.27; H 0.42 9.29 0.96; N 8.62 3.21 0.14; H 9.16 3.19 1.02; H 8.28 4.17 0.01; N 5.53 7.86 0.70; H 5.13 8.67 1.18; H 6.18 7.49 1.41; N -0.39 5.61 1.85; H 0.47 5.79 2.38; H -0.80 4.76 2.24; N 1.24 6.80 0.19; H 0.76 7.70 0.28; H 1.81 6.75 1.06; N 7.93 7.53 2.32; H 8.58 6.76 2.56; H 8.07 8.25 3.03; N 6.92 2.21 1.83; H 6.55 1.35 2.24; H 7.79 2.40 2.33; N 2.51 4.44 0.62; H 2.23 5.29 1.09; H 3.20 4.07 1.29; N 4.33 10.12 0.11; H 4.76 10.18 1.05; H 3.98 11.06 -0.10; N 4.21 2.16 0.65; H 4.77 1.55 1.26; H 4.16 2.96 1.30"}}], "denser_layers": "With 19 copies PET-MAD's relaxations left no such layer: two copies came within bonding distance (19 starts); one of the slab's atoms left its site (12 starts); a copy broke up (1 start). DFT didn't try that count. So the last row is where the search ended, and a real layer may saturate before or after it.", "unevenness": "In rev-vdW-DF2 these counts lie above patches of a thinner and a denser layer: 6 (0.26 eV a cell). Either the copies gather into islands, or the denser layer rebuilds the face, or the cell or the search missed a lower arrangement.", "whether_the_methods_agree_on_further_copies": {"margin_eV": 0.05, "on_each_member's_sign": {"agree": 2, "disagree": 0}, "on_each_pair's_order": {"agree": 1, "disagree": 0}}, "doubts": ["Some of these results are doubtful; see the notes after them."], "notes_on_the_results": {"doubts": ["With 6, 8, 10, 12, 13, 14, 18 in the cell, atoms of the slab move by up to 1.7 Å, which the listed structures don't show. So those energies include a lifting of atoms or a rebuilding of the face, which wasn't searched for itself. They can lie several eV a cell above the lowest, so no further copy's energy is listed between such a row and the next."]}, "run_times": ["a search for a fragment's layers with the learned potential PET-MAD (126 atoms): 3,425 s on 16 vCPUs (Intel Xeon).", "anneals by molecular dynamics, and relaxations with a learned potential, and not DFT, 9 runs (63 to 114 atoms): 77 to 221 s each on one shared H100.", "relaxations with a learned potential, and not DFT, 9 runs (63 to 114 atoms): 1 to 4 s each on one shared H100.", "rev-vdW-DF2 relaxation of a slab in our DFT code, 36 runs (60 to 114 atoms): 29 to 229 s each on 16 vCPUs (AMD EPYC, Intel Xeon).", "rev-vdW-DF2 single point on a slab in our DFT code, with a search for lower electronic states, 11 runs (60 to 114 atoms): 17 to 505 s each on 16 vCPUs (AMD EPYC, Intel Xeon).", "r²SCAN+rVV10 single point on a slab in our DFT code, with a search for lower electronic states, 10 runs (60 to 114 atoms): 58 to 216 s each on 16 vCPUs (AMD EPYC, Intel Xeon).", "optB88-vdW single point on a slab in our DFT code, with a search for lower electronic states, 10 runs (60 to 114 atoms): 30 to 101 s each on 16 vCPUs (AMD EPYC, Intel Xeon).", "RPBE single point on a slab in our DFT code, with a search for lower electronic states, 10 runs (60 to 114 atoms): 24 to 71 s each on 16 vCPUs (AMD EPYC, Intel Xeon).", "rev-vdW-DF2 force constants of an adsorbate by finite differences in our DFT code, 9 runs (63 to 114 atoms): 124 to 382 s each on 16 vCPUs (AMD EPYC, Intel Xeon)."]}